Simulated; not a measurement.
{"formula": "NaCrSi2O6", "space_group": "C2/c", "property": "surface energy and band edges", "of": {"face": "(1 0 0)", "terminations": ["2 O, with Si at 0.59 Å beneath it as cut", "O, with NaCr at 1.04 Å beneath it as cut"]}, "method": {"name": "r²SCAN+U (U = 1 eV on Cr) on a slab", "program": "dft"}, "notes": ["The cut breaks 13.0 Na–O (2.38 to 2.79 Å), 4.3 Cr–O (1.95 Å) and 4.3 Si–O (1.64 Å) bonds per nm², for the two new faces together.", "The slab's two sides differ, so its energy and stress are their means, and any pair of numbers is in the order of the terminations.", "With a U, the d or f electrons at a face may have several states, and no other was sought.", "The slab is bare and stoichiometric. A learned potential (PET-OMat) chose its cut.", "The remaining notes are on the crystal's structure and ground state.", "In our tests on oxides, the gap in r²SCAN with a U missed measured ones by 0.5 eV on average, and was about as often too wide as too narrow.", "r²SCAN+U can choose the wrong magnetic order, or give one to a crystal that really has none."], "caution": "Some of these results are doubtful; see the notes after them.", "structure": {"cell": {"a": 9.593, "b": 8.714, "c": 5.28, "beta": 107.68}, "sites": [["Na", "4e", 0, 0.2006, 0.25], ["Cr", "4e", 0, 0.5924, 0.25], ["Si", "8f", 0.2072, 0.0916, 0.7648], ["O", "8f", 0.114, 0.4201, 0.1375], ["O", "8f", 0.1393, 0.2589, 0.6944], ["O", "8f", 0.1467, 0.0097, 0.9899]], "relaxed_in": "r²SCAN+U (U = 1 eV on Cr)", "starting_structure": "a measured one from the Crystallography Open Database", "slab": {"atoms": 100, "thickness_A": 22.8, "surface_cell": {"a": 5.28, "b": 8.71, "gamma": 90.0}}}, "values": {"mean_surface_energy_J_per_m2": null, "ionisation_energy_eV": null, "electron_affinity_eV": null}, "ground_state": {"method": "r²SCAN+U", "program": "dft", "energy_above_hull_meV_per_atom": 0, "magnetic_order": "ferromagnetic", "kind_of_order_is_decided_in_this_method": false}, "notes_on_the_results": {"notes": ["As cut, the slab has an electric field inside, from a polar cut or from charge that passes between its sides, and it wasn't relaxed. Another termination of this face needn't have one. Such a field tilts a slab's levels, and makes its energy depend on its thickness. So its figures are unreliable, and none is given as a value.", "The remaining notes are on the crystal's structure and ground state.", "The magnetic order is undecided, since the lowest states are too close to rank with confidence.", "The gap depends on the order: in r²SCAN+U and on the same k-points, another state, with opposed spins and no net moment, has a gap that is 0.12 eV wider."], "on_the_method": {"known_error": "None applies, since it gives no value."}}, "run_times": {"this_property": ["The learned potential PET-OMat, first guess at the structure, which DFT may not use (20 atoms): 7 s on 4 vCPUs (Intel Xeon).", "The learned potential PET-OMat, screening and relaxations of candidate slabs, 4 runs: from 1.8 min (at most 96 atoms, 1 face) to 12 min (at most 200 atoms, 4 faces) on 16 vCPUs (AMD EPYC), summing to 25 min.", "r²SCAN+U relaxation in a fixed cell, 4 runs (spin-polarised, cell with vacuum): from 30 s (40 atoms, 12 k-points, 5 steps) to 1.9 min (100 atoms, 8 k-points, 7 steps) on 16 vCPUs (AMD EPYC), summing to 5.0 min.", "r²SCAN+U relaxation in a fixed cell, 2 runs (60 atoms, spin-polarised, cell with vacuum): 6 s (8 k-points, 5 steps) and 6 s (9 k-points, 6 steps) on one H100 GPU.", "r²SCAN+U single point, 3 runs (spin-polarised): from 14 s (20 atoms, 4×4×4 k-mesh) to 74 s (40 atoms, 16 k-points, cell with vacuum) on 4 vCPUs, summing to 1.9 min.", "r²SCAN+U single point, 12 runs (spin-polarised): from 15 s (40 atoms, 6 k-points, cell with vacuum) to 7.5 min (100 atoms, 77 k-points, cell with vacuum) on 16 vCPUs, summing to 17 min.", "r²SCAN+U single point with band energies, 3 runs (spin-polarised, cell with vacuum): from 93 s (60 atoms, 16 k-points, bands at 29 k-points) to 3.0 min (100 atoms, 12 k-points, bands at 29 k-points) on 16 vCPUs (AMD EPYC), summing to 6.9 min.", "r²SCAN+U single point with band energies, 2 runs (20 atoms, bands at 1 k-point, spin-polarised): 12 s (30 k-points) and 15 s (36 k-points) on 4 vCPUs (AMD EPYC).", "HSE06 single point with band energies (20 atoms, 30 k-points, bands at 3 k-points, spin-polarised): 28 s on 16 vCPUs (AMD EPYC).", "HSE06 single point, 3 runs (spin-polarised, cell with vacuum): from 73 s (40 atoms, 6 k-points) to 2.7 min (60 atoms, 6 k-points) on 16 vCPUs (AMD EPYC), summing to 5.8 min.", "Together these used 16 vCPU-hours and 11 s of an H100.", "These runs were for 4 cuts of its faces together."]}}